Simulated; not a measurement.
{"title": "The residual resistivity of TaC (rock salt) with vacancies on sites of C, 5.8 for each 100 of all its sites, which is 12% of its C sites", "composition, at.%": {"Ta": 53.1, "C": 46.9}, "the perfect crystal": "TaC (rock salt), Fm-3m (225)", "series": ["The residual resistivity of TaC (rock salt) with vacancies on sites of C", "The residual resistivity of TaC (rock salt) with defects, about 6 for each 100 of all the crystal's sites", "The residual resistivity of carbides with vacancies on sites of C, about 6 for each 100 of all the crystal's sites"], "method": "The Kubo–Greenwood formula, summed by our own script on the levels and velocities of plane-wave PAW DFT in VASP 6.6.1, in r²SCAN, PBEsol and LDA, all on structures that PBEsol relaxed at 520 eV on 2×2×2 k-points. Each method has one self-consistent run on each cell, on 8 other inequivalent k-points, at 400 eV, with a Gaussian smearing of 0.1 eV and the PBE PAW datasets C and Ta. The runs have no spin, and no moments were tried. A periodic cell conducts perfectly by itself, so each one's conductivity, as a mean over directions, was summed with an added scattering rate η of 0.1 to 0.5 eV (a Lorentzian's half width), and fitted to 1/(ρ + aη) + cη. The result is the cells' mean ρ, and the extrapolation is our own. The atoms are at rest, so it leaves out phonons, as well as grain boundaries, surfaces, spin–orbit coupling and localisation beyond the cell.", "structures found by": "Three supercells of different shapes each had 104 Ta and 104 C sites. In each, 12 random C atoms were taken out. Each cell was shaken and relaxed on the learned potential PET-MAD, and PBEsol then relaxed its atoms and its cell. The disorder is frozen in, and wasn't annealed. We didn't calculate whether the crystal would hold so much, or would hold it in this form, so a real film may instead have other defects, clusters or a second phase.", "our tests": "We compared about 680 of our results with about 3 defects for each 100 sites, in PBEsol, with the dilute limit by another method and program, which they needn't match exactly. In hosts with ample carriers, about 530 defects with no spin gave a median of 0.99 times that limit, with four fifths between 0.78 and 1.22 times, and all between 0.3 and 2.5. Another 70 weak scatterers, whose limit is under 5 µΩ·cm, gave 0.8 to 2.3 times, and 34 that were run with spin 0.2 to 1.9. In semimetals and other hosts with few carriers, 46 gave 0.1 to 3.3 times. That leaves out the cases that we call unresolved and ten whose guests lay in another place, and no larger amount was compared. The functionals share these errors, so their spread is no bound on them.", "lab check": "This method narrowly passed its lab check on crystals. r²SCAN (or PBEsol, for three with moments) was off by a factor of 1.32 on average, where our limit for passing is 1.35, against the measured residual resistivities of 21 crystals with 2 to 26% of vacancies or solutes. It gave 0.6 to 1.3 times the measured value, but 3.5 times for one nitride whose perfect crystal is unstable. It put in the right order all ten pairs that differ only in amount, and whose measured values differ by over 20%. None had interstitials or exchanged atoms, and none was of NiAl, TiN, Ru, Mo, Rh or Ir.", "results": {"r²SCAN": {"the residual resistivity, in µΩ·cm": 80.7, "the same from each cell alone, µΩ·cm": [80.0, 89.2, 73.0], "the same from η of 0.2 to 0.6 eV, µΩ·cm": 85.0, "the same for the perfect crystal, which should give zero, µΩ·cm": 0.1, "states at the Fermi level, per eV and atom": 0.3, "the perfect crystal's states there": 0.31}, "PBEsol": {"the residual resistivity, in µΩ·cm": 80.4, "the same from each cell alone, µΩ·cm": [79.7, 88.6, 72.8], "the same from η of 0.2 to 0.6 eV, µΩ·cm": 84.8, "the same for the perfect crystal, which should give zero, µΩ·cm": 0.1, "states at the Fermi level, per eV and atom": 0.31, "the perfect crystal's states there": 0.32}, "LDA": {"the residual resistivity, in µΩ·cm": 79.8, "the same from each cell alone, µΩ·cm": [79.4, 88.0, 72.0], "the same from η of 0.2 to 0.6 eV, µΩ·cm": 84.4, "the same for the perfect crystal, which should give zero, µΩ·cm": 0.1, "states at the Fermi level, per eV and atom": 0.31, "the perfect crystal's states there": 0.32}}, "the methods' range, as % of their mean": 1, "the resistivity over the number of defects for each 100 of all the sites, µΩ·cm": {"r²SCAN": 14, "PBEsol": 14, "LDA": 14}, "each element's rough share of the states at the Fermi level within the atoms' spheres, in r²SCAN, %": {"Ta": 87, "C": 13}, "the relaxed cells, in PBEsol": {"density, g/cm³": 14.7, "the perfect crystal's density, g/cm³": 14.6, "swelling over the perfect crystal with as many sites, % by volume (unsure by 0.5 points or more)": -1.1, "the largest principal strain of any cell against the perfect crystal, at equal volumes, % (unsure by up to 2 points)": 0.2, "rms move of the atoms from their sites, Å": 0.04, "shortest and typical distance from an atom of the first element to the nearest of the second, Å": {"C–C": [3.08, 3.11], "C–Ta": [2.11, 2.18], "Ta–Ta": [3.01, 3.07]}}, "the first cell": {"vectors, Å": [[6.637, -8.868, 6.634], [-11.052, -6.647, -0.003], [4.424, -6.657, -11.064]], "atoms, Å": [["C", -2.19, -17.75, -4.44], ["C", -2.2, -8.87, -8.85], ["C", 8.84, -13.32, -2.24], ["C", 0.02, -17.75, -2.23], ["C", 2.22, -11.08, -6.65], ["C", 4.45, -8.86, -6.63], ["C", -4.42, -13.3, -6.64], ["C", 0.01, -15.54, -4.44], ["C", 2.23, -13.3, -4.44], ["C", 4.43, -11.09, -4.42], ["C", -4.41, -15.52, -4.44], ["C", 2.24, -15.52, -2.21], ["C", 4.43, -13.31, -2.23], ["C", 6.64, -11.1, -2.22], ["C", -2.21, -15.52, -2.23], ["C", -4.42, -8.87, -6.63], ["C", 4.44, -15.53, 0.01], ["C", 6.65, -13.31, 0.0], ["C", -2.2, -17.74, -0.02], ["C", -2.23, -11.1, -6.65], ["C", 0.01, -8.87, -6.63], ["C", 2.21, -6.65, -6.63], ["C", -2.22, -13.31, -4.43], ["C", 0.01, -11.09, -4.42], ["C", 2.22, -8.86, -4.42], ["C", 4.43, -6.64, -4.42], ["C", -4.43, -11.08, -4.44], ["C", 0.01, -13.31, -2.24], ["C", 2.21, -11.08, -2.21], ["C", 4.41, -8.87, -2.2], ["C", -4.43, -13.31, -2.2], ["C", 0.01, -15.53, -0.01], ["C", 2.22, -13.3, 0.01], ["C", 4.4, -11.09, 0.03], ["C", -4.43, -15.52, 0.0], ["C", -4.42, -6.65, -4.39], ["C", 4.43, -13.31, 2.23], ["C", 6.62, -11.09, 2.22], ["C", -2.22, -15.52, 2.2], ["C", -2.21, -8.87, -4.41], ["C", 0.01, -6.65, -4.38], ["C", 2.21, -4.44, -4.43], ["C", -6.63, -8.86, -4.42], ["C", -2.2, -11.07, -2.2], ["C", 0.0, -8.86, -2.2], ["C", -6.64, -11.08, -2.21], ["C", -2.21, -13.29, -0.01], ["C", 2.18, -8.86, 0.02], ["C", 4.4, -6.65, 0.02], ["C", -4.39, -11.06, 0.0], ["C", 0.01, -13.28, 2.2], ["C", 2.2, -11.08, 2.21], ["C", 4.4, -8.87, 2.22], ["C", -4.42, -13.29, 2.23], ["C", -6.62, -6.65, -2.2], ["C", 2.22, -13.31, 4.42], ["C", -4.42, -15.52, 4.42], ["C", -4.42, -8.85, -2.21], ["C", -0.01, -4.44, -2.22], ["C", -8.87, -8.88, -2.22], ["C", -2.19, -8.86, -0.01], ["C", 2.2, -4.45, 0.0], ["C", -6.62, -8.87, 0.01], ["C", -2.2, -11.06, 2.21], ["C", 2.2, -6.65, 2.18], ["C", -6.62, -11.06, 2.21], ["C", -2.24, -13.3, 4.41], ["C", 0.03, -11.08, 4.38], ["C", 2.22, -8.88, 4.41], ["C", 0.01, -17.74, -6.64], ["C", -6.64, -4.43, -0.01], ["C", 6.64, -17.75, -4.43], ["C", 8.85, -15.53, -4.42], ["C", -2.21, -4.44, -0.02], ["C", -0.01, -2.21, -0.01], ["C", -8.84, -6.65, 0.0], ["C", -4.4, -8.86, 2.2], ["C", -2.2, -6.65, 2.16], ["C", 0.01, -4.45, 2.2], ["C", -4.4, -15.52, -8.84], ["C", 2.21, -15.53, -6.67], ["C", 4.45, -13.3, -6.68], ["C", 6.66, -11.08, -6.66], ["C", 2.21, -17.74, -4.43], ["C", 4.45, -15.53, -4.43], ["C", 6.66, -13.32, -4.44], ["C", -2.22, -13.31, -8.85], ["C", 0.0, -11.09, -8.86], ["C", 2.21, -8.86, -8.86], ["C", 4.43, -6.65, -8.86], ["C", -4.43, -11.09, -8.85], ["C", 0.02, -13.3, -6.65], ["Ta", 6.61, -13.31, -6.67], ["Ta", 2.26, -19.94, -4.43], ["Ta", 4.44, -17.73, -4.43], ["Ta", 6.68, -15.53, -4.53], ["Ta", 8.8, -13.31, -4.41], ["Ta", 0.0, -13.29, -8.8], ["Ta", 2.22, -11.12, -8.9], ["Ta", 4.43, -8.89, -8.86], ["Ta", -2.19, -17.77, -6.63], ["Ta", 0.07, -15.52, -6.66], ["Ta", 2.23, -13.31, -6.7], ["Ta", 4.45, -11.08, -6.63], ["Ta", -0.02, -17.68, -4.46], ["Ta", 2.22, -15.54, -4.43], ["Ta", 4.46, -13.32, -4.43], ["Ta", 6.68, -11.09, -4.47], ["Ta", 0.01, -19.95, -2.23], ["Ta", 2.2, -17.78, -2.21], ["Ta", 4.39, -15.52, -2.22], ["Ta", 6.64, -13.24, -2.23], ["Ta", -4.44, -13.28, -8.83], ["Ta", -2.21, -11.1, -8.88], ["Ta", 0.0, -8.95, -8.86], ["Ta", 2.31, -6.62, -8.85], ["Ta", -4.43, -15.51, -6.64], ["Ta", -2.2, -13.26, -6.66], ["Ta", 0.01, -11.09, -6.63], ["Ta", 2.2, -8.85, -6.66], ["Ta", 4.43, -6.7, -6.61], ["Ta", -2.21, -15.52, -4.37], ["Ta", 0.0, -13.34, -4.44], ["Ta", 2.22, -11.07, -4.41], ["Ta", 4.42, -8.83, -4.39], ["Ta", -2.16, -17.78, -2.23], ["Ta", 0.02, -15.53, -2.24], ["Ta", 2.21, -13.27, -2.2], ["Ta", 4.4, -11.09, -2.21], ["Ta", 0.0, -17.67, 0.01], ["Ta", 2.24, -15.52, 0.03], ["Ta", 4.44, -13.33, 0.0], ["Ta", 6.66, -11.09, 0.03], ["Ta", -4.39, -11.09, -6.64], ["Ta", -2.2, -8.87, -6.64], ["Ta", 0.01, -6.66, -6.55], ["Ta", 2.15, -4.45, -6.65], ["Ta", -4.43, -13.3, -4.46], ["Ta", -2.22, -11.09, -4.41], ["Ta", 0.0, -8.85, -4.38], ["Ta", 2.25, -6.65, -4.48], ["Ta", -4.43, -15.55, -2.24], ["Ta", -2.2, -13.27, -2.21], ["Ta", 0.01, -11.1, -2.25], ["Ta", 2.19, -8.93, -2.18], ["Ta", 4.47, -6.66, -2.22], ["Ta", -2.22, -15.52, -0.03], ["Ta", 0.01, -13.38, -0.02], ["Ta", 2.21, -11.08, 0.01], ["Ta", 4.37, -8.85, -0.01], ["Ta", -2.2, -17.76, 2.18], ["Ta", 0.02, -15.5, 2.23], ["Ta", 2.23, -13.28, 2.23], ["Ta", 4.4, -11.1, 2.19], ["Ta", -6.65, -11.1, -4.34], ["Ta", -4.42, -8.87, -4.41], ["Ta", -2.22, -6.67, -4.46], ["Ta", 0.0, -4.45, -4.38], ["Ta", -4.42, -11.05, -2.24], ["Ta", -2.2, -8.93, -2.18], ["Ta", -0.01, -6.65, -2.23], ["Ta", 2.19, -4.42, -2.21], ["Ta", -4.42, -13.31, 0.03], ["Ta", -2.21, -11.06, 0.01], ["Ta", 0.01, -8.81, -0.08], ["Ta", 2.23, -6.65, 0.03], ["Ta", -4.47, -15.52, 2.25], ["Ta", -2.2, -13.28, 2.19], ["Ta", 0.01, -11.14, 2.22], ["Ta", 2.28, -8.87, 2.22], ["Ta", 4.4, -6.64, 2.19], ["Ta", -2.23, -15.5, 4.42], ["Ta", 0.01, -13.31, 4.43], ["Ta", 2.18, -11.09, 4.41], ["Ta", 4.44, -8.82, 4.45], ["Ta", -6.63, -8.86, -2.2], ["Ta", -4.46, -6.66, -2.24], ["Ta", -2.21, -4.51, -2.19], ["Ta", 0.02, -2.22, -2.23], ["Ta", -6.65, -11.08, -0.02], ["Ta", -4.39, -8.87, -0.02], ["Ta", -2.17, -6.65, 0.03], ["Ta", -0.01, -4.36, -0.05], ["Ta", -4.41, -11.07, 2.25], ["Ta", -2.27, -8.85, 2.15], ["Ta", 0.0, -6.59, 2.21], ["Ta", 2.23, -4.45, 2.22], ["Ta", -4.41, -13.3, 4.36], ["Ta", -2.21, -11.1, 4.41], ["Ta", -0.01, -8.86, 4.49], ["Ta", -8.83, -8.89, 0.02], ["Ta", -6.69, -6.65, 0.03], ["Ta", -4.41, -4.38, -0.04], ["Ta", -2.23, -2.21, 0.06], ["Ta", -0.02, -0.06, -0.04], ["Ta", -6.6, -8.85, 2.15]]}, "run_times": ["relaxations with the learned potential PET-MAD, and not DFT, 4 runs (196 to 208 atoms): 21 to 41 s each on 4 vCPUs (AMD EPYC, Intel Xeon).", "PBEsol relaxation, in VASP, 4 runs (196 to 208 atoms): 468 to 1,572 s each on 32 vCPUs (AMD EPYC, Intel Xeon).", "r²SCAN single point with optical matrix elements, in VASP, 6 runs (196 to 208 atoms): 1,004 to 1,891 s each on 32 vCPUs (AMD EPYC, Intel Xeon).", "PBEsol single point with optical matrix elements, in VASP, 6 runs (196 to 208 atoms): 798 to 1,439 s each on 32 vCPUs (AMD EPYC, Intel Xeon).", "LDA single point with optical matrix elements, in VASP, 6 runs (196 to 208 atoms): 655 to 1,154 s each on 32 vCPUs (AMD EPYC)."]}